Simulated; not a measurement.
{"formula": "B6P", "space_group": "R-3m", "property": "the elastic constants, and the bulk, shear and Young's moduli, in a hybrid", "method": {"name": "small strains in a hybrid, starting from the crystal as relaxed in HSEsol", "program": "dft", "run_in": "HSEsol", "as_run": ["The DFT code strained the relaxed crystal in HSEsol. Its stresses are corrected for a coarse k-mesh by runs of r²SCAN."], "in_general": "The crystal is strained slightly along each independent direction, in the hybrid that relaxed it and its own magnetic order. Each cell's atoms are relaxed on a coarse k-mesh, and r²SCAN's change of stress on a fine one corrects for that, except in a magnetic or correlated insulator, or where a strain nearly closes r²SCAN's gap. The moduli are Hill's means at 0 K. The DFT code relaxes the crystal and each strained cell's atoms, and gives the stresses. Our own scripts combine them and fit the constants."}, "notes": ["The DFT code strained the relaxed crystal in HSEsol. Its stresses are corrected for a coarse k-mesh by runs of r²SCAN."], "values": {"bulk_modulus_in_GPa": 216, "shear_modulus_in_GPa": 205, "Young's_modulus_in_GPa": 467}, "structure": {"cell": {"a": 5.95, "c": 11.752}, "sites": [["B", "18h", 0.1043, 0.8957, 0.3825], ["B", "18h", 0.1555, 0.8445, 0.5284], ["P", "6c", 0, 0, 0.0947]], "relaxed_in": "HSEsol", "starting_structure": "a calculated one from the Materials Project"}, "notes_on_the_results": {"notes": ["Elastic constants in GPa (atoms relaxed under strains of about 1%, x along a and y in the plane of a and b): C₁₁ = 507, C₁₂ = 96.2, C₁₃ = 77.7, C₃₃ = 432, C₄₄ = 212, C₁₄ = −6.7.", "A polycrystal, by Hill's mean: bulk modulus 216 GPa, shear modulus 205 GPa, Young's modulus 467 GPa, Poisson's ratio 0.14.", "Held at HSEsol's lattice and not its own, and with its atoms relaxed, r²SCAN gives a bulk modulus of 220 GPa and a shear modulus of 208 GPa."]}, "run_times": {"this_calculation": ["r²SCAN relaxation in a fixed cell for the elastic constants (14 atoms, 175 k-points, 4 steps): 5 s on 4 vCPUs (AMD EPYC).", "r²SCAN relaxation in a fixed cell for the elastic constants, 4 runs (14 atoms, 175 k-points): from 4 s to 14 s (both of those: 4 steps) on 16 vCPUs, summing to 34 s.", "HSEsol relaxation in a fixed cell for the elastic constants, 4 runs (14 atoms, 50 k-points): from 17 s (2 steps) to 73 s (3 steps) on 16 vCPUs, summing to 3.0 min.", "r²SCAN single point for the elastic constants, 8 runs (14 atoms): from 3 s (50 k-points) to 4 s (175 k-points) on 4 vCPUs (AMD EPYC), summing to 28 s.", "Together these used 58 vCPU-minutes."]}}